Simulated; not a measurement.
{"material": "amorphous SiO₂/largely crystalline HfO₂ with an oxide layer of 75% Al and 25% Y", "family": "dipole layers between amorphous silica and largely crystalline hafnia", "design": {"dopant": "Al", "codopant": "Y", "share": 25}, "added_cations_1e14_per_cm2": {"Al": 5.44, "Y": 1.81}, "method": "Learned potentials made this structure. NEP89 quenched the two films, and PET-MAD relaxed them, and then, with every mass set to 25 u, melted the middle of the stack at 5000 K, held it at 3200 K for 4.5 ps, cooled it to 1400 K in 9 ps and then to 100 K, and relaxed it. r²SCAN at 500 eV (PAW, Γ point, dipole correction) then relaxed it for up to 12 steps, towards 0.12 eV/Å. Atoms tagged 0 stayed where the potentials put them, and those tagged 2 moved as one body. The undoped stacks' and crystalline oxides' values were calculated beforehand in the DFT code, with the same PAW files. A threshold shift is the vacuum step of a blank, which is the same stack with a layer of HfO₂, less this stack's.", "check_against_measurements": "This method missed its check: for six elements, differences between mean shifts were 0.32 V off, where 0.25 was allowed and predicting no change gives 0.44. That supports a large change's direction, and not its size. The other quantities are unchecked. Measured with Al alone, in other stacks: +40 mV for each 10¹⁴/cm² (Suarez-Segovia et al., IEEE Electron Device Letters), and +0.12 V for 0.56 nm of its oxide (Zheng et al., IEEE Transactions on Electron Devices, 2022). Measured with Y alone, in other stacks: −0.14 V for 0.1 nm of its oxide, and −0.22 V for 0.7 nm (Zheng et al., IEEE Transactions on Electron Devices, 2022).", "limits": "There is no silicon channel, gate metal or fixed charge, and the layer was put at the interface by hand. The potentials have no explicit long-range electrostatics. PET-MAD's energies favour large dipoles more than r²SCAN's do, so it probably exaggerates differences between layers. The slab's free faces can set its gap. The melt's height is fixed by an assumed volume for each oxide, which the added thickness mostly repeats.", "note": "This is one small glass. Its step scatters from glass to glass by 0.6 to 1.2 V, depending on the layer, so only the mean of many is a prediction. A state's shares are as the DFT code divides it among the atoms, and another division would give other shares.", "zero_of_the_shifts": "The blank only adds HfO₂ to HfO₂, which should shift nothing, yet its vacuum step lies 0.26 ± 0.05 V from that of the stack with no layer, for an unknown cause. So the zero of these shifts is unsure by about that much, and those from the blank were mostly more negative than the measured ones. This layer's mean shift is negative from the blank and positive from the stack with no layer, so the calculation doesn't show which way it moves a threshold.", "threshold_shift_of_all_cells_V": {"mean": -0.074, "standard_error": 0.081, "cells": 128, "mean_from_the_stack_with_no_layer": 0.19}, "r2SCAN": {"vacuum_step_hafnia_less_silica_eV": -0.386, "slab_gap_eV": 4.252, "highest_filled_state_shares": {"O": 0.95, "Si": 0.0, "Hf": 0.04, "Al": 0.0, "Y": 0.0}, "lowest_empty_state_shares": {"O": 0.62, "Si": 0.12, "Hf": 0.16, "Al": 0.08, "Y": 0.02}, "threshold_shift_V": -1.139, "largest_force_left_eV_per_angstrom": 0.09, "dopants": {"Al": {"effective_coordination_number": 4.03, "oxygen_bond_angstrom": 1.811, "share_of_its_oxygens_on_Si": 0.47, "share_of_its_oxygens_on_Hf": 0.47}, "Y": {"effective_coordination_number": 4.63, "oxygen_bond_angstrom": 2.206, "share_of_its_oxygens_on_Si": 0.3, "share_of_its_oxygens_on_Hf": 0.8}}, "Si_O_Si_bridges": 42, "oxygens_on_one_Si": 12, "O_O_bonds": 0}, "structure_from_the_learned_potentials": {"cell_angstrom": [10.5, 10.5, 29.0], "elements": "O Si Si O O O Si O O O O Si O Si Si O Si Si O O O Si Si O O O O O O O O O Si O O O Si Si O O O Si O O O O Si O Si O Si O O O O Si O O Si Si O O Si Si O O Si O Si O O O Hf O O Hf O O Hf O O O Hf Hf Hf O O Hf O O Hf O O Hf O O O Hf O O O O O O Hf Hf O O O O O O O O O O O Hf Hf O O O O O O Hf Hf O O Hf O O Hf Hf Hf O O O O Hf O Hf Hf Hf O Al O Al O O O O Al Al Y O O O Al O O Y O Al", "tags": "11011110011110101111101110110111100101000000001100000110011111001001000012212211222112212211122211111112211121121222122111212212221122222111122111111111111111111111", "positions_angstrom": [[1.75, 2.91, 9.95], [2.322, 8.54, 9.53], [0.545, 3.571, 9.091], [0.756, 3.168, 12.27], [10.219, 4.577, 10.225], [8.825, 2.464, 12.905], [6.425, 2.132, 10.734], [4.433, 6.752, 5.504], [5.133, 9.379, 6.0], [9.082, 9.501, 10.813], [4.874, 5.53, 9.732], [9.346, 5.67, 11.085], [9.256, 9.003, 13.44], [8.955, 9.348, 7.14], [5.558, 8.666, 12.127], [5.259, 4.156, 5.56], [0.128, 9.92, 13.739], [9.0, 8.3, 11.882], [1.107, 5.747, 15.297], [4.993, 1.406, 10.269], [8.146, 5.219, 12.067], [8.358, 6.497, 8.394], [2.498, 8.464, 12.496], [6.286, 2.033, 12.318], [3.054, 1.936, 12.166], [4.256, 7.725, 7.941], [8.718, 6.628, 9.916], [2.333, 0.53, 17.41], [6.817, 6.023, 8.318], [5.738, 9.387, 10.659], [10.014, 7.014, 11.866], [7.468, 7.827, 12.168], [4.894, 10.413, 9.647], [9.848, 2.943, 8.116], [9.446, 10.3, 8.354], [5.252, 7.025, 12.07], [4.066, 5.213, 5.938], [2.237, 3.149, 11.545], [5.896, 3.523, 7.97], [5.955, 1.586, 6.045], [10.474, 4.151, 5.827], [6.244, 3.152, 6.424], [1.408, 8.662, 8.177], [2.59, 8.597, 5.937], [10.284, 9.016, 6.215], [8.441, 7.936, 7.714], [8.629, 2.685, 14.522], [9.944, 1.508, 10.554], [6.064, 0.06, 6.658], [7.864, 3.404, 6.238], [1.165, 8.214, 6.644], [2.559, 4.74, 5.49], [1.379, 4.453, 7.993], [7.538, 1.12, 9.976], [6.142, 9.39, 13.508], [1.242, 4.994, 6.442], [0.971, 6.608, 6.473], [2.692, 6.925, 9.639], [10.157, 2.012, 12.117], [8.978, 0.364, 9.868], [3.928, 9.257, 12.457], [6.654, 3.719, 10.237], [9.262, 3.897, 6.902], [3.867, 6.323, 8.731], [3.41, 9.748, 9.515], [5.434, 0.229, 8.158], [4.122, 8.143, 6.343], [1.734, 8.63, 11.07], [6.134, 4.733, 9.031], [9.126, 5.378, 7.544], [7.634, 10.082, 6.501], [3.843, 5.244, 7.537], [3.841, 2.166, 17.06], [5.628, 7.678, 21.693], [5.627, 10.401, 21.5], [9.272, 10.461, 19.408], [9.127, 7.677, 21.692], [7.379, 5.191, 23.454], [0.572, 7.667, 18.497], [7.358, 3.9, 19.105], [9.13, 10.401, 21.5], [0.377, 2.751, 23.504], [9.128, 3.898, 23.081], [0.544, 4.19, 16.329], [7.33, 7.604, 18.107], [3.877, 5.192, 23.455], [9.126, 2.427, 21.692], [3.837, 7.322, 17.81], [3.877, 8.0, 23.507], [7.377, 2.75, 23.51], [9.225, 4.983, 19.253], [0.4, 3.878, 19.432], [5.309, 3.683, 16.738], [9.129, 9.148, 23.083], [0.378, 8.0, 23.506], [0.378, 10.442, 23.457], [10.141, 3.063, 15.029], [2.182, 4.656, 19.32], [5.914, 6.14, 17.533], [9.199, 6.823, 18.003], [7.261, 6.424, 19.786], [7.412, 1.07, 19.913], [7.016, 6.771, 14.542], [0.376, 5.192, 23.455], [2.128, 3.898, 23.081], [5.782, 5.19, 15.536], [4.026, 6.329, 19.623], [3.988, 1.622, 15.248], [7.377, 10.44, 23.457], [3.875, 0.683, 19.817], [9.332, 4.221, 17.368], [9.129, 5.151, 21.497], [5.599, 1.236, 17.782], [2.128, 10.4, 21.5], [5.628, 5.152, 21.498], [5.628, 2.427, 21.694], [5.325, 8.677, 18.199], [5.628, 3.898, 23.082], [7.377, 6.563, 21.981], [4.003, 3.701, 19.247], [8.226, 1.268, 15.258], [1.972, 6.13, 17.94], [2.128, 2.426, 21.692], [0.289, 9.059, 19.895], [3.878, 2.751, 23.507], [3.877, 1.311, 21.983], [5.628, 4.894, 19.351], [7.378, 7.999, 23.508], [2.127, 5.151, 21.498], [2.128, 9.147, 23.082], [0.316, 6.322, 19.935], [2.511, 8.582, 18.72], [0.377, 6.562, 21.98], [5.628, 9.148, 23.083], [0.376, 1.312, 21.982], [2.127, 7.678, 21.69], [3.878, 10.442, 23.458], [7.93, 9.016, 16.035], [4.012, 6.334, 15.821], [2.021, 10.418, 19.425], [0.43, 1.116, 19.845], [7.377, 1.312, 21.983], [3.877, 6.563, 21.98], [5.798, 10.463, 19.296], [10.426, 9.419, 17.469], [6.822, 6.128, 12.822], [8.837, 0.943, 17.698], [7.437, 8.513, 14.422], [1.464, 9.043, 13.589], [7.638, 9.193, 19.181], [2.183, 3.447, 17.255], [5.343, 5.061, 13.524], [2.426, 6.839, 15.116], [1.417, 9.817, 16.505], [7.425, 2.596, 17.282], [2.994, 4.568, 11.776], [2.834, 6.99, 13.24], [7.492, 3.741, 15.115], [4.012, 5.729, 12.517], [0.217, 0.642, 12.772], [0.141, 10.363, 15.289], [4.616, 1.09, 13.255], [2.281, 8.309, 16.132], [9.017, 10.443, 16.27]]}, "structure_after_r2SCAN": {"cell_angstrom": [10.5, 10.5, 29.0], "elements": "O Si Si O O O Si O O O O Si O Si Si O Si Si O O O Si Si O O O O O O O O O Si O O O Si Si O O O Si O O O O Si O Si O Si O O O O Si O O Si Si O O Si Si O O Si O Si O O O Hf O O Hf O O Hf O O O Hf Hf Hf O O Hf O O Hf O O Hf O O O Hf O O O O O O Hf Hf O O O O O O O O O O O Hf Hf O O O O O O Hf Hf O O Hf O O Hf Hf Hf O O O O Hf O Hf Hf Hf O Al O Al O O O O Al Al Y O O O Al O O Y O Al", "tags": "11011110011110101111101110110111100101000000001100000110011111001001000012212211222112212211122211111112211121121222122111212212221122222111122111111111111111111111", "positions_angstrom": [[1.778, 2.886, 9.896], [2.319, 8.564, 9.524], [0.545, 3.571, 9.091], [0.81, 3.238, 12.182], [10.256, 4.579, 10.178], [8.886, 2.383, 12.673], [6.475, 2.138, 10.703], [4.433, 6.752, 5.504], [5.133, 9.379, 6.0], [9.092, 9.468, 10.743], [4.873, 5.529, 9.732], [9.42, 5.663, 11.051], [9.598, 9.067, 13.249], [8.955, 9.348, 7.14], [5.46, 8.706, 12.033], [5.259, 4.156, 5.56], [0.353, 10.049, 13.516], [9.196, 8.288, 11.847], [1.124, 5.4, 15.13], [5.028, 1.422, 10.261], [8.245, 5.176, 12.026], [8.358, 6.497, 8.394], [2.519, 8.42, 12.425], [6.372, 2.05, 12.283], [3.129, 1.999, 12.132], [4.256, 7.725, 7.941], [8.713, 6.621, 9.919], [2.542, 0.413, 16.944], [6.817, 6.023, 8.318], [5.784, 9.391, 10.585], [10.178, 6.974, 11.756], [7.747, 7.769, 12.392], [4.898, 10.435, 9.638], [9.848, 2.943, 8.116], [9.446, 10.3, 8.354], [5.373, 7.059, 11.953], [4.066, 5.213, 5.938], [2.299, 3.18, 11.471], [5.896, 3.523, 7.97], [5.955, 1.586, 6.045], [10.474, 4.151, 5.827], [6.244, 3.152, 6.424], [1.408, 8.662, 8.177], [2.59, 8.597, 5.937], [10.284, 9.016, 6.215], [8.441, 7.936, 7.714], [8.558, 2.496, 14.276], [10.005, 1.522, 10.404], [6.064, 0.06, 6.658], [7.864, 3.404, 6.238], [1.165, 8.214, 6.644], [2.559, 4.74, 5.49], [1.379, 4.453, 7.993], [7.567, 1.119, 9.954], [6.113, 9.342, 13.395], [1.242, 4.994, 6.442], [0.971, 6.608, 6.473], [2.721, 6.954, 9.66], [10.268, 2.043, 11.95], [9.001, 0.356, 9.842], [3.914, 9.235, 12.293], [6.686, 3.727, 10.218], [9.262, 3.897, 6.902], [3.867, 6.323, 8.731], [3.411, 9.77, 9.513], [5.434, 0.229, 8.158], [4.122, 8.143, 6.343], [1.683, 8.659, 11.042], [6.134, 4.733, 9.031], [9.126, 5.378, 7.544], [7.634, 10.082, 6.501], [3.843, 5.244, 7.537], [4.03, 2.161, 17.022], [5.87, 7.603, 21.206], [5.868, 10.326, 21.012], [9.542, 10.355, 18.925], [9.369, 7.602, 21.204], [7.621, 5.116, 22.967], [0.85, 7.587, 18.016], [7.559, 3.818, 18.951], [9.372, 10.326, 21.012], [0.619, 2.675, 23.017], [9.369, 3.823, 22.594], [0.482, 3.919, 16.24], [7.553, 7.596, 17.569], [4.118, 5.117, 22.967], [9.367, 2.352, 21.204], [4.102, 7.231, 17.456], [4.118, 7.925, 23.019], [7.619, 2.675, 23.022], [9.275, 5.071, 18.79], [0.467, 3.891, 18.479], [5.592, 3.728, 16.9], [9.371, 9.072, 22.596], [0.62, 7.924, 23.018], [0.62, 10.367, 22.969], [10.029, 2.807, 14.934], [2.317, 4.582, 18.848], [6.094, 6.143, 17.118], [9.449, 6.83, 17.564], [7.517, 6.368, 19.279], [7.65, 1.02, 19.394], [6.982, 6.629, 14.477], [0.618, 5.117, 22.967], [2.37, 3.822, 22.593], [5.879, 4.992, 15.308], [4.298, 6.256, 19.215], [4.283, 2.09, 15.114], [7.619, 10.365, 22.969], [4.096, 0.696, 19.284], [9.094, 4.293, 16.932], [9.371, 5.076, 21.009], [5.841, 1.085, 17.34], [2.37, 10.325, 21.012], [5.87, 5.077, 21.011], [5.87, 2.352, 21.206], [5.58, 8.632, 17.732], [5.87, 3.823, 22.594], [7.619, 6.488, 21.493], [4.116, 3.59, 18.932], [8.137, 1.021, 14.846], [2.292, 6.078, 17.528], [2.37, 2.351, 21.204], [0.57, 8.966, 19.441], [4.119, 2.676, 23.02], [4.119, 1.236, 21.495], [5.81, 4.775, 18.852], [7.62, 7.924, 23.021], [2.368, 5.076, 21.01], [2.37, 9.072, 22.594], [0.603, 6.188, 19.443], [2.818, 8.511, 18.351], [0.618, 6.487, 21.493], [5.87, 9.073, 22.596], [0.618, 1.236, 21.494], [2.369, 7.603, 21.202], [4.119, 10.366, 22.97], [8.068, 8.878, 15.727], [4.078, 6.16, 15.517], [2.264, 10.328, 18.973], [0.672, 1.054, 19.358], [7.618, 1.237, 21.495], [4.119, 6.488, 21.493], [6.049, 10.351, 18.848], [10.54, 9.349, 17.099], [6.894, 6.059, 12.726], [9.126, 0.932, 17.261], [7.399, 8.358, 14.181], [1.717, 9.206, 13.565], [7.874, 9.128, 18.715], [2.369, 3.361, 16.992], [5.43, 4.986, 13.252], [2.401, 6.55, 15.026], [1.497, 9.758, 16.115], [7.609, 2.497, 17.177], [3.034, 4.606, 11.619], [2.849, 6.939, 13.097], [7.407, 3.545, 14.823], [4.094, 5.734, 12.347], [0.491, 0.71, 12.496], [0.252, 10.533, 15.037], [4.709, 1.213, 13.256], [2.12, 8.091, 15.899], [9.096, 10.387, 15.873]]}, "run_times": ["melt and quench of 2 cells with the learned potential PET-MAD, 64 runs (164 atoms): 2,008 to 5,995 s each on 4 vCPUs (AMD EPYC, Intel Xeon).", "r²SCAN relaxation, 128 runs (164 atoms): 88 to 833 s each on 16 vCPUs (AMD EPYC, Intel Xeon).", "HSE06 single point, 4 runs (164 atoms): 411 to 614 s each on 16 vCPUs (AMD EPYC)."]}